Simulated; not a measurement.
{"formula": "RhPtAuIn", "space_group": "Pmmm", "property": "optical response and colour of a metal", "method": {"name": "r²SCAN", "program": "dft", "known_error": "In our tests on 21 metals, its reflectance near 633 nm missed the measured one by 4 percentage points in the median, but by 19 to 28 in copper, TiN and AuAl₂, and in an earlier test by 38 in VN."}, "notes": ["The spectrum is that of independent particles, without local fields or spin–orbit coupling. The free electrons' damping isn't calculated, but taken as 0.1 eV. The transitions between bands are smeared by 0.1 eV, and their lifetimes, which would smooth peaks and dips, are left out.", "A reflectance is a flat surface's at normal incidence, and the colour is that of its mirror reflection in daylight. They and ε are means over polarisations. The film is free-standing and has that mean ε, and the sunlight is AM1.5G. The sphere is far smaller than the wavelength, and a value for a range is a mean over photon energy.", "r²SCAN puts the filled d bands of Au too high, so any transitions from them begin too low, in a true metal by some tenths of an eV.", "The lowest plasmon is taken as the first energy at which ε₁ rises through zero with an ε₂ under 2, or under 5 if that zero is sharp. The strongest peak of energy loss can lie far higher. Over 8 eV ε₁ often grazes zero, so the plasmon can be many eV wide, and another zero could have counted. Its energy hasn't been tested against measurement."], "values": {"unscreened_plasma_energy_of_free_electrons_eV": 5.1, "least_unscreened_plasma_energy_over_polarisations_eV": 4.51, "polarisation_of_plasmon_and_onset": "along a", "lowest_plasmon_eV": 20.03, "interband_onset_eV": null, "reflectance_percent": {"450 nm": 51, "550 nm": 56, "633 nm": 60, "650 nm": 61}, "permittivity_at_633_nm": {"ε1": -5.8, "ε2": 22}, "interband_ε2": {"0.5 eV": 53, "0.75 eV": 32, "1 eV": 26, "1.25 eV": 22, "1.5 eV": 24, "2 eV": 20, "3 eV": 13, "5 eV": 6.7}, "plasmonic_quality_−ε1/ε2_at_633_nm": 0.27, "colour_CIELAB": {"L*": 80, "a*": 1, "b*": 5, "C*": 5}, "sunlight_absorbed_by_an_opaque_piece_percent": 39, "daylight_through_a_10_nm_film_percent": 25, "width_of_hyperbolic_range_eV": 0.0, "absorption_of_a_small_sphere_in_water_um2_per_um3": {"400 to 700 nm": 16, "700 to 1350 nm": 5.2}, "mean_interband_ε2_from_800_to_2500_nm": 29}, "structure": {"cell": {"a": 3.835, "b": 4.087, "c": 4.184}, "sites": [["Rh", "1a", 0, 0, 0], ["Pt", "1g", 0, 0.5, 0.5], ["Au", "1d", 0.5, 0, 0.5], ["In", "1f", 0.5, 0.5, 0]], "relaxed_in": "r²SCAN", "starting_structure": "a calculated one from the Alexandria database"}, "ground_state": {"method": "r²SCAN", "program": "dft", "energy_above_hull_meV_per_atom": 54, "magnetic_order": "none"}, "notes_on_the_results": {"notes": ["The free electrons' plasma energy is 5.10 eV (5.5 along a, 5.2 along b and 4.5 along c). The plasmon is given for light polarised along a, where the crystal conducts best. That polarisation's ε₁ first rises through zero at 4.51 eV, but with an ε₂ of 6.0 that is too damped to count as a plasmon. The lowest zero that is sharp, or has little loss, is the plasmon at 20.03 eV.", "For light polarised along a, the ε₂ of the transitions between bands is already over 1 at 0.3 eV, the lowest energy that is looked at, so no onset is given. A clear window, in which it stays under 1 just above the plasmon, is looked for only where the plasmon lies under 5 eV.", "At 633 nm, depending on the polarisation, it reflects 66% along a, 57% along b and 58% along c, a contrast of 9 points.", "The absorption of a small sphere of it in water has no strong, clear peak between 0.5 and 5 eV, but rises to 59 μm² per μm³ by 5 eV. The sphere's plasmon needs ε₁ near −3.5 and a small ε₂.", "From 2.34 eV to 3.16 eV, ε₁ is negative for one polarisation and positive for another, and that is the widest of several such stretches. But to count as hyperbolic it has to be larger in size than ε₂ in both, and no such range is 0.05 eV wide. Within that stretch it comes nearest at 2.56 eV, where ε is −5.0 + 15i along a, −3.2 + 13i along b and 1.5 + 16i along c."]}, "run_times": {"this_property": ["r²SCAN single point with independent-particle optics (4 atoms, 896 k-points, 448-point k-mesh for the optics, 65 bands, k·p interpolation between the k-points): 54 s on 4 vCPUs (AMD EPYC)."]}}